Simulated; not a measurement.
{"material": "amorphous SiO₂/largely crystalline HfO₂ with an oxide layer of 50% Sc and 50% Ta, at 10.9×10¹⁴ cations/cm²", "family": "thinner and thicker dipole layers between amorphous silica and largely crystalline hafnia", "design": {"dopant": "Ta", "codopant": "Sc", "share": 50, "cations": 12}, "added_cations_1e14_per_cm2": {"Sc": 5.44, "Ta": 5.44}, "method": "Learned potentials made this structure. NEP89 quenched the two films, and PET-MAD relaxed them, and then, with every mass set to 25 u, melted the middle of the stack at 5000 K, held it at 3200 K for 4.5 ps, cooled it to 1400 K in 9 ps and then to 100 K, and relaxed it. r²SCAN at 500 eV (PAW, Γ point, dipole correction) then relaxed it for up to 12 steps, towards 0.12 eV/Å. Atoms tagged 0 stayed where the potentials put them, and those tagged 2 moved as one body. The undoped stacks' and crystalline oxides' values were calculated beforehand in the DFT code, with the same PAW files. A threshold shift is the vacuum step of a blank, which is the same stack with a layer of HfO₂, less this stack's. The blank's layer has as many cations as this one. What HSE06 adds to the blank is taken from a blank with eight. No cell was tested for whether bonds still join the silica to the hafnia.", "check_against_measurements": "At this dose the method failed its check. With La, Al and Y, mean shifts from the blank were 0.37 V off, where predicting no shift gives 0.29, though the three came out in the measured order. From the stack with no layer, which wasn't the check's zero, they were 0.20 V off. The measured values were interpolated or scaled from other doses, and the other elements and quantities are unchecked at this one. Measured with Sc alone, in other stacks: −0.05 V for a whole film of its oxide, with fixed charge taken out (Adachi et al., ECS Transactions 11(4), 157, 2007). Measured with Ta alone, in other stacks: about +0.1 V from a cap of unknown dose (Sato et al., VLSI Symposium 2008).", "limits": "There is no silicon channel, gate metal or fixed charge, and the layer was put at the interface by hand. The potentials have no explicit long-range electrostatics. PET-MAD's energies favour large dipoles more than r²SCAN's do, so it probably exaggerates differences between layers. The slab's free faces can set its gap. The melt's height is fixed by an assumed volume for each oxide, which the added thickness mostly repeats.", "note": "This is one small glass. Its step scatters from glass to glass by 0.6 to 1.2 V, depending on the layer, so only the mean of many is a prediction. A state's shares are as the DFT code divides it among the atoms, and another division would give other shares.", "zero_of_the_shifts": "The blank only adds HfO₂ to HfO₂, which should shift nothing, yet its vacuum step lies 0.41 ± 0.05 V from that of the stack with no layer, for an unknown cause. So the zero of these shifts is unsure by about that much, and those from the blank were mostly more negative than the measured ones. This layer's mean shift is negative from the blank and positive from the stack with no layer, so the calculation doesn't show which way it moves a threshold.", "threshold_shift_of_all_cells_V": {"mean": -0.111, "standard_error": 0.075, "cells": 128, "mean_from_the_stack_with_no_layer": 0.299}, "r2SCAN": {"vacuum_step_hafnia_less_silica_eV": -2.266, "slab_gap_eV": 3.177, "highest_filled_state_shares": {"Si": 0.03, "O": 0.96, "Hf": 0.0, "Ta": 0.0, "Sc": 0.01}, "lowest_empty_state_shares": {"Si": 0.0, "O": 0.36, "Hf": 0.06, "Ta": 0.56, "Sc": 0.02}, "threshold_shift_V": 0.901, "largest_force_left_eV_per_angstrom": 0.145, "dopants": {"Sc": {"effective_coordination_number": 4.5, "oxygen_bond_angstrom": 2.056, "share_of_its_oxygens_on_Si": 0.3, "share_of_its_oxygens_on_Hf": 0.48}, "Ta": {"effective_coordination_number": 4.74, "oxygen_bond_angstrom": 1.931, "share_of_its_oxygens_on_Si": 0.21, "share_of_its_oxygens_on_Hf": 0.48}}, "Si_O_Si_bridges": 42, "oxygens_on_one_Si": 12, "O_O_bonds": 0}, "structure_from_the_learned_potentials": {"cell_angstrom": [10.5, 10.5, 31.0], "elements": "Si O O O O Si Si O O O Si O Si O O Si Si O Si Si O O O O O O O Si O O Si O O O O O O O Si O Si Si O O Si O Si O O O O Si O O O O Si O O O Si O O Si O O Si O O Si Si Si O O O O Hf O O Hf Hf O O O O O Hf O O O O O Hf O O O Hf O O O O O O Hf O O Hf Hf Hf O O O O O Hf O O Hf Hf Hf O O Hf O O Hf O O O O Hf Hf O O Hf O Hf O Hf Hf O Hf Hf O O Ta Sc O Ta O O O Ta O O O O O O O Sc O O O O Sc Ta Sc Ta O O O O Ta O O Sc O O Sc", "tags": "111110100100100011010101010011010011110010011010100100100001111001011011112111211211121112121122212211112122121221111112222221212122112222122222111111111111111111111111111111111111", "positions_angstrom": [[6.735, 4.782, 11.661], [4.05, 3.821, 14.785], [3.135, 0.224, 12.303], [9.594, 10.424, 11.905], [5.425, 4.814, 12.614], [1.683, 9.349, 6.12], [9.067, 7.105, 9.745], [3.358, 4.165, 8.715], [4.925, 0.256, 5.877], [8.469, 8.527, 10.381], [9.61, 0.079, 6.304], [5.833, 0.377, 8.344], [2.734, 1.652, 11.636], [0.012, 7.313, 8.996], [5.95, 8.423, 5.548], [5.747, 9.278, 8.614], [7.92, 2.182, 10.214], [7.961, 4.988, 12.728], [7.364, 8.308, 6.392], [2.832, 3.919, 13.659], [2.105, 6.207, 7.963], [0.429, 5.376, 12.856], [8.967, 1.576, 6.126], [9.311, 2.431, 11.006], [4.511, 8.769, 7.668], [5.527, 8.586, 10.059], [7.072, 8.589, 7.975], [4.584, 9.181, 6.074], [7.471, 0.638, 10.612], [7.38, 3.132, 15.036], [1.116, 0.447, 8.425], [3.244, 2.928, 12.474], [8.209, 4.13, 6.816], [3.106, 8.949, 5.396], [7.044, 8.551, 15.159], [1.255, 7.675, 11.676], [6.943, 3.407, 10.758], [1.08, 1.651, 11.893], [8.014, 2.541, 7.048], [8.266, 6.064, 8.716], [6.574, 9.735, 14.135], [0.682, 6.831, 7.591], [0.907, 7.991, 6.513], [9.419, 2.011, 13.599], [4.548, 6.075, 13.216], [1.533, 2.036, 8.41], [9.999, 1.544, 12.158], [8.243, 2.182, 8.62], [1.568, 5.295, 10.444], [2.145, 10.183, 7.431], [6.48, 2.259, 6.64], [8.323, 1.867, 14.836], [10.131, 0.107, 7.861], [10.202, 5.732, 6.935], [1.53, 3.486, 14.452], [7.892, 6.78, 6.223], [8.597, 5.654, 7.166], [3.987, 2.076, 7.45], [8.492, 9.428, 5.984], [9.581, 6.261, 11.023], [0.673, 6.216, 11.463], [3.937, 6.406, 9.8], [6.464, 6.099, 10.693], [5.31, 1.259, 7.081], [0.48, 10.253, 5.425], [3.338, 1.915, 10.142], [3.064, 2.584, 8.648], [1.257, 10.317, 9.888], [4.638, 7.306, 12.155], [2.675, 5.5, 9.283], [5.14, 7.095, 10.629], [8.119, 9.816, 11.356], [0.388, 2.559, 21.5], [5.049, 2.854, 17.081], [2.018, 9.197, 23.79], [3.618, 7.774, 21.429], [7.302, 8.945, 19.589], [5.385, 5.036, 20.088], [9.016, 9.197, 23.788], [3.854, 9.324, 19.91], [2.0, 6.565, 21.484], [3.768, 8.871, 25.603], [7.319, 7.786, 21.362], [0.485, 7.799, 21.074], [8.994, 2.441, 19.943], [2.013, 1.224, 23.588], [0.273, 3.896, 20.056], [7.496, 0.698, 17.822], [5.428, 7.974, 19.774], [5.517, 3.945, 23.788], [3.904, 0.235, 18.317], [9.018, 3.949, 23.792], [5.522, 6.695, 21.382], [5.818, 10.481, 19.915], [3.766, 1.178, 25.543], [0.266, 6.43, 25.553], [3.768, 10.31, 24.072], [2.133, 5.009, 20.047], [7.267, 6.429, 25.548], [2.018, 3.949, 23.787], [0.242, 0.091, 21.999], [7.315, 0.055, 21.99], [3.828, 0.032, 21.732], [5.637, 1.26, 21.525], [0.27, 3.619, 25.602], [7.268, 5.341, 21.852], [5.517, 7.725, 25.178], [0.266, 10.312, 24.073], [7.268, 3.936, 20.209], [7.266, 3.619, 25.604], [2.557, 0.671, 15.876], [0.266, 8.873, 25.602], [9.015, 1.225, 23.592], [5.217, 5.387, 17.055], [5.818, 7.283, 16.353], [9.06, 5.065, 20.005], [2.269, 8.121, 18.978], [9.031, 1.138, 21.519], [9.08, 6.659, 21.313], [9.016, 7.725, 25.179], [9.018, 6.476, 23.594], [3.768, 6.429, 25.55], [5.516, 2.473, 25.178], [5.514, 1.224, 23.592], [0.266, 1.179, 25.545], [1.963, 1.22, 21.465], [7.265, 8.87, 25.603], [2.344, 3.062, 17.128], [5.515, 6.472, 23.595], [7.189, 8.333, 17.704], [9.017, 2.474, 25.178], [2.016, 7.726, 25.182], [3.781, 2.624, 21.938], [0.266, 5.337, 21.906], [0.267, 5.064, 24.079], [5.518, 9.195, 23.786], [3.768, 5.063, 24.077], [7.268, 1.178, 25.549], [0.283, 8.992, 19.272], [7.268, 5.061, 24.076], [2.016, 6.476, 23.598], [2.017, 2.474, 25.174], [7.268, 10.312, 24.075], [3.767, 3.62, 25.602], [2.478, 5.746, 16.802], [9.378, 5.539, 13.886], [0.476, 3.234, 16.074], [7.155, 9.425, 12.603], [2.334, 7.582, 17.041], [9.397, 7.262, 14.457], [3.765, 5.249, 21.96], [0.316, 8.072, 17.36], [3.778, 3.832, 20.538], [7.5, 3.369, 18.243], [9.737, 4.638, 15.448], [0.218, 0.369, 18.023], [9.078, 7.839, 19.557], [9.017, 10.406, 19.79], [4.17, 7.978, 17.287], [2.512, 8.401, 15.355], [5.63, 1.329, 18.236], [5.289, 2.585, 19.888], [7.236, 2.556, 21.65], [9.351, 1.823, 16.163], [5.022, 6.616, 14.642], [2.202, 1.173, 17.982], [9.146, 1.504, 18.198], [1.248, 9.615, 11.721], [3.79, 4.156, 16.567], [1.866, 10.362, 19.955], [7.445, 0.54, 14.61], [3.023, 5.48, 13.219], [2.43, 2.508, 19.787], [2.898, 10.073, 14.467], [7.61, 6.154, 16.318], [1.227, 9.944, 13.718], [8.745, 7.781, 16.326], [4.96, 9.924, 14.307], [10.489, 3.123, 18.15], [6.934, 4.233, 16.596]]}, "structure_after_r2SCAN": {"cell_angstrom": [10.5, 10.5, 31.0], "elements": "Si O O O O Si Si O O O Si O Si O O Si Si O Si Si O O O O O O O Si O O Si O O O O O O O Si O Si Si O O Si O Si O O O O Si O O O O Si O O O Si O O Si O O Si O O Si Si Si O O O O Hf O O Hf Hf O O O O O Hf O O O O O Hf O O O Hf O O O O O O Hf O O Hf Hf Hf O O O O O Hf O O Hf Hf Hf O O Hf O O Hf O O O O Hf Hf O O Hf O Hf O Hf Hf O Hf Hf O O Ta Sc O Ta O O O Ta O O O O O O O Sc O O O O Sc Ta Sc Ta O O O O Ta O O Sc O O Sc", "tags": "111110100100100011010101010011010011110010011010100100100001111001011011112111211211121112121122212211112122121221111112222221212122112222122222111111111111111111111111111111111111", "positions_angstrom": [[6.9, 4.809, 11.666], [4.464, 3.496, 14.608], [3.402, 0.088, 12.226], [9.822, 10.317, 11.776], [5.542, 4.761, 12.543], [1.683, 9.349, 6.12], [9.093, 7.054, 9.738], [3.358, 4.165, 8.715], [4.925, 0.256, 5.877], [8.525, 8.488, 10.328], [9.61, 0.079, 6.304], [5.833, 0.377, 8.344], [2.982, 1.511, 11.55], [0.012, 7.313, 8.996], [5.95, 8.423, 5.548], [5.747, 9.278, 8.614], [8.082, 2.172, 10.217], [8.043, 5.084, 12.792], [7.364, 8.308, 6.392], [3.182, 3.706, 13.566], [2.105, 6.207, 7.963], [0.363, 5.122, 12.84], [8.967, 1.576, 6.126], [9.584, 2.333, 10.82], [4.511, 8.769, 7.668], [5.529, 8.572, 10.061], [7.072, 8.589, 7.975], [4.584, 9.181, 6.074], [7.631, 0.638, 10.669], [7.962, 3.115, 14.816], [1.116, 0.447, 8.425], [3.556, 2.814, 12.297], [8.209, 4.13, 6.816], [3.106, 8.949, 5.396], [7.382, 8.451, 15.135], [1.254, 7.474, 11.687], [7.189, 3.416, 10.825], [1.354, 1.52, 11.829], [8.014, 2.541, 7.048], [8.266, 6.064, 8.716], [6.897, 9.623, 14.102], [0.682, 6.831, 7.591], [0.907, 7.991, 6.513], [9.727, 1.87, 13.387], [4.693, 5.994, 13.198], [1.533, 2.036, 8.41], [10.272, 1.429, 11.948], [8.243, 2.182, 8.62], [1.574, 5.19, 10.43], [2.145, 10.183, 7.431], [6.48, 2.259, 6.64], [8.739, 1.718, 14.654], [10.131, 0.107, 7.861], [10.202, 5.732, 6.935], [1.903, 3.164, 14.312], [7.892, 6.78, 6.223], [8.597, 5.654, 7.166], [3.987, 2.076, 7.45], [8.492, 9.428, 5.984], [9.578, 6.138, 10.967], [0.629, 6.02, 11.489], [3.94, 6.396, 9.828], [6.526, 6.105, 10.686], [5.31, 1.259, 7.081], [0.48, 10.253, 5.425], [3.462, 1.782, 10.029], [3.064, 2.584, 8.648], [1.306, 10.258, 9.856], [4.682, 7.257, 12.171], [2.675, 5.5, 9.283], [5.176, 7.069, 10.624], [8.304, 9.775, 11.303], [0.945, 1.694, 21.275], [5.761, 2.495, 16.823], [2.637, 8.319, 23.445], [4.228, 6.979, 21.099], [7.886, 8.25, 19.596], [5.996, 4.278, 19.776], [9.635, 8.319, 23.444], [4.435, 8.539, 19.339], [2.623, 5.829, 21.125], [4.387, 7.993, 25.258], [7.9, 6.932, 21.207], [1.024, 7.0, 20.884], [9.598, 1.727, 19.662], [2.633, 0.347, 23.244], [0.921, 3.12, 19.896], [8.069, 0.189, 17.464], [6.06, 7.246, 19.562], [6.136, 3.068, 23.444], [4.376, -0.236, 17.982], [9.637, 3.071, 23.447], [6.087, 5.902, 21.089], [6.362, 9.767, 19.46], [4.386, 0.3, 25.198], [0.885, 5.552, 25.209], [4.388, 9.432, 23.727], [2.773, 4.27, 19.734], [7.886, 5.551, 25.203], [2.637, 3.071, 23.442], [0.85, -0.794, 21.622], [7.885, -0.858, 21.568], [4.422, -0.768, 21.376], [6.189, 0.438, 21.146], [0.889, 2.741, 25.257], [7.878, 4.479, 21.566], [6.136, 6.847, 24.834], [0.885, 9.434, 23.728], [7.9, 3.145, 19.963], [7.885, 2.742, 25.259], [2.87, 0.515, 15.619], [0.885, 7.995, 25.257], [9.634, 0.348, 23.247], [5.8, 5.082, 16.918], [6.281, 7.0, 16.238], [9.693, 4.297, 19.756], [2.717, 7.274, 18.834], [9.641, 0.353, 21.178], [9.682, 5.843, 21.052], [9.635, 6.848, 24.835], [9.637, 5.599, 23.25], [4.388, 5.551, 25.206], [6.136, 1.596, 24.833], [6.134, 0.346, 23.248], [0.886, 0.301, 25.2], [2.579, 0.386, 21.142], [7.884, 7.992, 25.258], [3.022, 2.725, 17.062], [6.134, 5.594, 23.25], [7.733, 7.803, 17.592], [9.636, 1.596, 24.833], [2.635, 6.848, 24.838], [4.425, 1.82, 21.606], [0.921, 4.492, 21.593], [0.886, 4.186, 23.735], [6.137, 8.318, 23.442], [4.387, 4.185, 23.733], [7.887, 0.3, 25.205], [0.796, 8.3, 19.18], [7.887, 4.183, 23.732], [2.635, 5.599, 23.253], [2.636, 1.596, 24.83], [7.887, 9.434, 23.731], [4.386, 2.742, 25.258], [3.029, 5.349, 16.488], [9.445, 5.338, 14.091], [0.986, 3.04, 15.979], [7.426, 9.319, 12.581], [2.765, 7.131, 16.835], [9.831, 7.104, 14.4], [4.376, 4.442, 21.643], [0.816, 7.569, 17.191], [4.39, 3.073, 20.232], [8.212, 2.86, 17.971], [10.245, 4.471, 15.574], [0.704, -0.188, 17.683], [9.616, 7.094, 19.373], [9.591, 9.648, 19.502], [4.63, 7.674, 17.329], [3.0, 8.185, 15.302], [6.143, 0.719, 17.824], [5.904, 1.846, 19.559], [7.833, 1.676, 21.338], [9.84, 1.573, 15.903], [5.278, 6.5, 14.603], [2.631, 0.723, 17.695], [9.706, 0.977, 17.828], [1.411, 9.396, 11.62], [4.412, 3.764, 16.41], [2.445, 9.624, 19.568], [7.708, 0.485, 14.554], [3.211, 5.315, 13.307], [2.924, 1.791, 19.587], [3.232, 9.852, 14.279], [8.07, 5.874, 15.82], [1.54, 9.612, 13.618], [9.227, 7.58, 16.206], [5.284, 9.789, 14.24], [11.193, 2.466, 17.956], [7.51, 3.942, 16.521]]}, "run_times": ["melt and quench of 2 cells with the learned potential PET-MAD, 64 runs (180 atoms): 2,666 to 7,675 s each on 4 vCPUs (AMD EPYC, Intel Xeon).", "r²SCAN relaxation, 128 runs (180 atoms): 144 to 955 s each on 16 vCPUs (AMD EPYC, Intel Xeon).", "HSE06 single point, 4 runs (180 atoms): 532 to 933 s each on 16 vCPUs (AMD EPYC)."]}